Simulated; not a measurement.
{"formula": "Yb2Se3", "space_group": "Fddd", "property": "orbital make-up of the electronic states", "method": {"name": "r²SCAN+rVV10, with Löwdin's projections of the states", "program": "our DFT code", "known_error": "In our tests on 61 crystals, our DFT code and VASP agreed within 0.05 eV on a centre and 1 point on a share nine times in ten, but another choice of orbitals often changes a share by 10 to 60% of itself, and typically moves a centre by 0.1 eV, or by 0.3 for an early metal's d and 0.7 for a metal's p."}, "notes": ["Our DFT code projects the states on free atoms' orbitals, made orthogonal by Löwdin's method, and our own script averages over energy, so counts and shares are approximate.", "A shell's centre is the mean energy of the middle 80% of its filled states, over all its element's atoms, and its marks are the means around their 10% and 90% points. Its count includes its share of the bonds, so a formally empty shell has one too.", "Energies are from the Fermi level, and states are counted down to −12 eV, or −17 for Yb 5d and Se 4p. A shell may have gaps between its marks, so its centre is a mean and needn't be a level. Weight in a distant band can pull a mark far out, and the centre too.", "Densities of states are of both spins, and are converged to about 5%, except beside narrow peaks and in dips. Those at the Fermi level are averaged over about 0.1 eV, so beside a steep edge they take in its tail.", "The rest of the states lies in shells that aren't named, such as most elements' outer s, or in no orbital, as between the atoms. Most metals' empty p shells aren't projected on, so their neighbours' counts and shares take in part of that weight.", "The d shell of Yb is wide enough to take in part of the neighbours' states, so its weight in the filled states and at the Fermi level can be too high.", "These states are calculated without spin–orbit coupling, which would split Se 4p and Yb 4f.", "The remaining notes are on the crystal's structure and ground state.", "A real form can lie above another if it is made at high pressure or temperature. DFT can also misrank two forms, as r²SCAN puts rutile above anatase, and hcp Co above bcc.", "r²SCAN binds trivalent Yb too weakly, by about 0.6 eV for each Yb atom beyond its usual error, and divalent YbCl₂ by 0.4, in our tests against measurement. It also puts Yb's filled 4f levels too high, which narrows the gap of a compound of divalent Yb or closes it.", "r²SCAN+rVV10 can give a metal moments that are too large, or that the real one lacks, and can choose the wrong order."], "caution": "Some of these results are doubtful; see the notes after them.", "values": {"filled_shells": {"Yb 5d": {"electrons_per_atom": 1.9, "centre_eV": null, "lower_mark_eV": null, "upper_mark_eV": -1.0}, "Yb 4f": {"electrons_per_atom": 13.3, "centre_eV": -1.45, "lower_mark_eV": -2.1, "upper_mark_eV": -0.7}, "Se 4p": {"electrons_per_atom": 4.5, "centre_eV": -1.76, "lower_mark_eV": -3.2, "upper_mark_eV": -0.6}}, "states_at_the_fermi_level_per_eV_per_atom": 0.72, "mean_states_per_eV_per_atom_in_ranges_from_the_fermi_level": {"−1.5 to 0 eV": 2.27, "−0.3 to 0 eV": 0.62, "0 to 0.3 eV": 1.16, "0 to 1.5 eV": 0.26}, "shares_at_the_fermi_level_percent": {"Yb 4f": 72, "Se 4p": 24, "Yb 5d": 3, "the rest": 1}, "states_at_the_fermi_level_per_eV_per_atom_of_its_element": {"Yb 5d": 0.051, "Yb 4f": 1.31, "Se 4p": 0.29}}, "structure": {"origin_choice": 2, "cell": {"a": 8.013, "b": 11.293, "c": 24.292}, "sites": [["Yb", "16g", 0.125, 0.125, 0.0407], ["Yb", "16g", 0.125, 0.125, 0.3779], ["Se", "16e", 0.3679, 0.125, 0.125], ["Se", "32h", 0.1167, 0.3731, 0.2066]], "relaxed_in": "r²SCAN+rVV10", "starting_structure": "a measured one from the Crystallography Open Database"}, "ground_state": {"method": "r²SCAN+rVV10", "program": "our DFT code", "energy_above_hull_meV_per_atom": 93, "magnetic_order": "antiferromagnetic", "kind_of_order_is_decided_in_this_method": false}, "notes_on_the_results": {"notes": ["Part of Yb 5d lies far down, among the s bands, which pull its lower mark down to −11.9 eV, and can pull its centre too, which comes out at −3.96 eV, so neither is given as a value.", "Averaged over about 0.1 eV, the curve that gives the ranges' means has 1.138 at its own Fermi level, so the figures at the Fermi level depend much on how the states are smeared and sampled.", "Within 1.5 eV of the Fermi level the density of states, per eV and atom and averaged over about 0.1 eV, is highest (7.91) at the lower end of that range. Within 1.5 eV of the Fermi level it is lowest (0.000) at +1.45 eV.", "The remaining notes are on the crystal's structure and ground state.", "Another structure of this formula, one built by analogy with a form of Dy₂Se₃, in space group Pnma, lies 18 meV per atom below the crystal.", "The magnetic order is undecided, since the lowest states are too close to rank with confidence.", "With an open 4f shell on Yb, the crystal may really have a gap: in our tests r²SCAN left none in NaYbS₂, to which HSE06 gave 2.2 eV.", "Spin–orbit coupling takes the ground state's density of states at the Fermi level from 0.72 to 0.96 per eV per atom. So large a change may come from a sharp peak, and is then unreliable."]}, "run_times": {"this_property": ["Our DFT code, r²SCAN+rVV10 single point with density of states, with its SCF unconverged, 2 runs (20 atoms, 11×11×11 k-mesh for the density of states, spin-polarised): 19 min (6×6×6 k-mesh) and 91 min (9×9×9 k-mesh) on 16 vCPUs (AMD EPYC).", "Our DFT code, r²SCAN+rVV10 single point with density of states (20 atoms, 6×6×6 k-mesh, 11×11×11 k-mesh for the density of states, spin-polarised): 64 min on 32 vCPUs (Intel Xeon).", "Our DFT code, r²SCAN+rVV10 single point with density of states (20 atoms, 9×9×9 k-mesh, 11×11×11 k-mesh for the density of states, spin-polarised): 1.7 h on 16 vCPUs (Intel Xeon).", "Our DFT code, r²SCAN+rVV10 single point with density of states, out of memory (20 atoms, 9×9×9 k-mesh, 11×11×11 k-mesh for the density of states, spin-polarised): 4 s on 32 vCPUs (AMD EPYC).", "Together these used 91 vCPU-hours."]}}